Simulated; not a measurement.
{"formula": "Ba2Co(SeO3)2Cl2", "space_group": "Pnnm", "property": "lattice thermal conductivity", "of": {"temperature_K": 300}, "method": {"name": "the phonons' Boltzmann equation with three-phonon, four-phonon and isotope scattering but none by spins, and wave-like tunnelling between branches, on forces from r²SCAN+U", "program": "The DFT code, phono3py 4.13 and FourPhonon 1.3, with our own scripts for the force constants", "known_error": "In our test of r²SCAN near 300 K on 44 crystals that are bonded in three dimensions, it lay typically 13% above single crystals' measured values and 50% above polycrystals', and one in ten was off by a factor of 2. None of those was a metal or a magnet, or held hydrogen."}, "notes": ["The conductivity is a mean over directions, for the perfect lattice as it is at 0 K, whether or not that survives to this temperature.", "The force constants were fitted to the forces in 28 randomly displaced supercells, with Born charges found by perturbation theory with PBEsol+U, on the crystal as relaxed in that, with a U of 3.32 eV on Co.", "The strongest bonds set the cubic forces' share, which says little of a loosely held atom.", "The carriers' medians are weighted by the heat that each mode carries, and that of the free path needn't be the product of the other two. These medians follow whichever modes still carry the heat, so more scattering can raise them.", "Branches are counted from the lowest at each wavevector.", "The phonons' mesh has 189 wavevectors, and a listed mode's share of the heat is that of all its equivalent wavevectors together. The modes nearest Γ also stand for the longer waves that the mesh misses, so their shares, and those of the lowest frequencies, depend on the mesh. The four-phonon rates are sampled at random, so the lifetime and share of a mode that is scattered mostly that way can be far off.", "Tunnelling between branches is in the conductivity, and is left out of the shares of the heat and of the medians.", "The heat capacity and the diffusivity too are the vibrations' alone.", "Wavevectors q are in the reciprocal axes of the conventional cell.", "The remaining notes are on the crystal's structure and ground state.", "In our tests on oxides, the gap in r²SCAN with a U missed measured ones by 0.5 eV on average, and was about as often too wide as too narrow.", "r²SCAN+U can choose the wrong magnetic order, or give one to a crystal that really has none."], "structure": {"cell": {"a": 6.781, "b": 12.687, "c": 5.398}, "sites": [["Ba", "4g", 0.2981, 0.269, 0], ["Co", "2a", 0, 0, 0], ["Se", "4g", 0.2459, 0.5728, 0], ["Cl", "4g", 0.3218, 0.897, 0], ["O", "4g", 0.0881, 0.6745, 0], ["O", "8h", 0.1005, 0.1086, 0.2599]], "relaxed_in": "r²SCAN+U (U = 2.3 eV on Co)", "starting_structure": "a measured one from the Crystallography Open Database"}, "values": {"conductivity_W_per_m_K": 1.3, "conductivity_by_axis_W_per_m_K": {"a": 1.4, "b": 0.88, "c": 1.8}, "isotopically_pure_conductivity_W_per_m_K": 1.3, "conductivity_in_100_nm_grains_W_per_m_K": 1.2, "conductivity_by_axis_within_one_100_nm_grain_W_per_m_K": {"a": 1.2, "b": 0.77, "c": 1.5}, "frequency_below_which_heat_is_carried_in_100_nm_grains_cm-1": {"50%": 51, "90%": 231}, "percent_of_heat_by_the_lowest_three_branches_in_100_nm_grains": 49, "lattice_thermal_diffusivity_mm2_per_s": 0.7, "isochoric_heat_capacity_MJ_per_m3_K": 1.92, "heat_carriers": {"median_free_path_nm": 9.1, "median_speed_km_per_s": 2.0, "median_lifetime_ps": 4.4, "percent_of_heat_capacity_that_carries_half_the_heat": 1.2}, "frequency_below_which_heat_is_carried_cm-1": {"50%": 44, "90%": 198}, "percent_of_heat_by_frequency_cm-1": {"0 to 50": 56, "50 to 100": 23, "100 to 150": 7, "150 to 200": 4, "200 to 250": 2, "250 to 300": 2, "300 to 350": 0, "350 to 400": 1, "over 400": 5}, "percent_of_heat_by_branch": {"1": 16, "2": 21, "3": 19, "4": 3, "5": 7, "6": 2, "7 to 78": 32}, "modes_that_carry_the_most_heat": [{"branch": 2, "at": "q = (0, 0, 1/9)", "equivalent_wavevectors": 2, "frequency_cm-1": 18, "speed_km_per_s": 2.6, "lifetime_ps": 37, "percent_of_heat": 3.7}, {"branch": 3, "at": "q = (0, 0, 1/9)", "equivalent_wavevectors": 2, "frequency_cm-1": 33, "speed_km_per_s": 4.4, "lifetime_ps": 13, "percent_of_heat": 3.6}, {"branch": 3, "at": "q = (1/7, 0, 1/9)", "equivalent_wavevectors": 4, "frequency_cm-1": 44, "speed_km_per_s": 4.2, "lifetime_ps": 7.9, "percent_of_heat": 3.6}, {"branch": 2, "at": "q = (1/7, 0, 0)", "equivalent_wavevectors": 2, "frequency_cm-1": 19, "speed_km_per_s": 2.6, "lifetime_ps": 36, "percent_of_heat": 3.6}, {"branch": 3, "at": "q = (1/7, 0, 0)", "equivalent_wavevectors": 2, "frequency_cm-1": 29, "speed_km_per_s": 3.9, "lifetime_ps": 12, "percent_of_heat": 2.9}, {"branch": 5, "at": "q = (1/7, 1/3, 1/9)", "equivalent_wavevectors": 8, "frequency_cm-1": 54, "speed_km_per_s": 3.4, "lifetime_ps": 4.3, "percent_of_heat": 2.6}, {"branch": 1, "at": "q = (1/7, 1/3, 1/9)", "equivalent_wavevectors": 8, "frequency_cm-1": 25, "speed_km_per_s": 2.0, "lifetime_ps": 11, "percent_of_heat": 2.2}, {"branch": 1, "at": "q = (1/7, 1/3, 0)", "equivalent_wavevectors": 4, "frequency_cm-1": 19, "speed_km_per_s": 1.8, "lifetime_ps": 22, "percent_of_heat": 2.1}], "heat_capacity_weighted_anharmonic_linewidth_percent_of_frequency": 3.6, "cubic_forces_at_classical_thermal_displacements_percent_of_harmonic": 17, "four_phonon_percent_of_heat_carrying_phonons_scattering": 15, "tunnelling_percent_of_conductivity": 22}, "ground_state": {"method": "r²SCAN+U", "program": "dft", "energy_above_hull_meV_per_atom": 0, "magnetic_order": "antiferromagnetic"}, "notes_on_the_results": {"notes": ["The forces are those of the antiferromagnetic state that was calculated, at 0 K. Its spins or orbitals then have less symmetry than the crystal, so the fit averages the force constants over their domains, and misses the harmonic forces by 0.3%. Heat that the spins carry is left out, and so is their scattering of phonons. That scattering would lower the lattice's part, above all where the spins are disordered. In our test at 300 K, MnF₂, MnO and MnTe, and NiO and Fe₂O₃ with a U, came out at 0.7 to 1.4 times their measured conductivities, but Cr₂O₃ at 3.4 times.", "The conductivity would be 16% higher without four-phonon scattering, and unchanged in the relaxation-time approximation.", "Our own correction for the longest sound waves, which phono3py's mesh samples poorly, gives 12% of the conductivity.", "The grains' walls are taken to scatter every phonon. The conductivity in grains includes 0.29 W/(m K) of tunnelling, which was calculated again with the walls' scattering added to the modes' widths. The values by axis within one grain include tunnelling.", "Tunnelling isn't calculated again for the mean values without four-phonon scattering and with one isotope of each element, but is held at 0.29 W/(m K).", "By the fitted force constants, the lowest optical mode at Γ is 48 cm⁻¹, moving the atoms mostly along c, with 79% of its kinetic energy on Ba; and the lowest mode of the waves that double the cell, at q = (0, 1/2, 0), is 27 cm⁻¹, moving the atoms mostly along c, with 47% of its kinetic energy on Ba, 22% on Se and 14% on O. Under 40 cm⁻¹ the fit can be off by tens of cm⁻¹, and can hide a weak instability. A mode can be low because its atoms are heavy, so these shares needn't show which atom is held most loosely.", "A separate calculation of its harmonic spectrum, by frozen waves, found no imaginary mode at its own wavevectors."]}, "run_times": {"this_property": ["Drawing of randomly displaced supercells: 4 s on 4 vCPUs (AMD EPYC).", "r²SCAN+U single point, 32 runs (spin-polarised): from 63 s (156 atoms, 1 k-point) to 7.2 min (260 atoms, 2 k-points) on 16 vCPUs (AMD EPYC), summing to 75 min.", "PBEsol+U single point, 2 runs (52 atoms, 12 k-points, spin-polarised): 50 to 54 s each on 4 vCPUs (AMD EPYC).", "PBEsol+U single point (52 atoms, 54 k-points, spin-polarised): 46 s on 16 vCPUs (AMD EPYC).", "PBEsol+U search for the lowest filling of the orbitals (52 atoms, 4 k-points, spin-polarised, light settings): 2.8 min on 16 vCPUs (AMD EPYC).", "PBEsol+U relaxation (52 atoms, 12 k-points, spin-polarised, 7 steps): 45 s on 16 vCPUs (AMD EPYC).", "PBEsol+U single point with band energies, 3 runs (52 atoms, 54 k-points, spin-polarised): from 53 s (bands at 10 k-points) to 2.9 min (bands at 39 k-points) on 16 vCPUs (AMD EPYC), summing to 5.0 min.", "PBEsol+U DFPT permittivity and Born charges with their ground state (52 atoms, 12 k-points, further k-points of its own for the field's response, spin-polarised): 4.0 min on 16 vCPUs (AMD EPYC).", "phono3py and FourPhonon, phonon Boltzmann transport with three-phonon scattering and randomly sampled four-phonon processes, after a fit of force constants to given forces (26 atoms, 189 three-phonon q-points): 5.8 min on 16 vCPUs (AMD EPYC).", "Together these used 25 vCPU-hours."]}}